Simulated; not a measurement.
{"formula": "SiSe2", "space_group": "Ibam", "property": "relaxed structure and ground state", "method": {"name": "r²SCANh", "program": "dft", "in_general": "The crystal is relaxed with density functional theory in a plane-wave PAW code, using r²SCANh, a hybrid of r²SCAN with a tenth of exact exchange, with spin. DFT starts from a learned potential's guess (PET-MAD or PET-OMat) where that lies near the starting structure, and from the starting structure too where the guess goes far. A few collinear magnetic orders are tried wherever a moment survives, and the relaxation keeps the starting symmetry unless such an order lowers it. All this is at 0 K, for perfectly ordered crystals, without zero-point energy, spin–orbit coupling, a Hubbard U or long-range dispersion forces. Here r²SCAN relaxes each crystal first and searches its magnetic orders. r²SCANh then relaxes it again on a coarser k-mesh, and its energy is corrected to the usual mesh by the change that r²SCAN shows between the two. That leaves an error of about 2 meV per atom in an insulator, and up to 20 in a metal. Where both functionals give a crystal no moments and a gap of over 0.15 eV, and r²SCAN shows that the coarser mesh displaces its structure, that is corrected in the same way."}, "structure": {"cell": {"a": 6.223, "b": 10.059, "c": 5.867}, "sites": [["Si", "4a", 0, 0, 0.25], ["Se", "8j", 0.2023, 0.1198, 0]], "relaxed_in": "r²SCANh", "starting_structure": "a measured one from the Crystallography Open Database", "before_relaxation": {"space_group": "Ibam", "cell": {"a": 5.998, "b": 9.669, "c": 5.851}, "sites": [["Si", "4a", 0, 0, 0.25], ["Se", "8j", 0.2116, 0.1234, 0]]}}, "values": {"volume_Å3_per_atom": 30.61, "density_g_per_cm3": 3.36, "formation_energy_eV_per_atom": -0.544, "band_gap_eV": 2.97, "least_direct_gap_eV": 3.1, "magnetic_order": "none"}, "measured": ["Measured at an unlisted temperature: a = 5.998 Å, b = 9.669 Å and c = 5.851 Å (Peters and Krebs, Acta Crystallographica B 38, 1270, 1982; COD 2107125). The relaxed volume is 8.2% larger. In the measured cell, the relaxed fractional coordinates put every atom within 0.07 Å of its measured place."], "notes_on_the_results": {"notes": ["Relaxed SiSe₂: space group Ibam, 6 atoms in the primitive cell, 30.61 Å³ per atom, 3.36 g/cm³", "Neighbours: Si has 4 Se at 2.28 Å [SiSe₄ tetrahedron, angles 100 to 116°]. Se has 2 Si at 2.28 Å (80° apart). The shortest Si–Si distance is 2.93 Å.", "The strongest bonds, judged by their lengths, form chains, and the shortest contact between those is Se–Se at 3.98 Å.", "Formation energy: −0.544 eV per atom, from Si (space group Fd-3m) and trigonal Se (space group P3_121).", "Magnetism: no moments.", "r²SCAN had relaxed the crystal to 30.58 Å³ per atom.", "Band gap (r²SCANh): 2.97 eV, indirect, from a point near k = (0.6, 0, 0) to the zone-boundary point k = (0, 1, 0). The least direct gap is 3.10 eV, at the zone-boundary point k = (0, 1, 0). On this structure r²SCAN's gap is 2.36 eV, and its least direct gap is 2.49 eV. Here k is in the reciprocal axes of the conventional cell."]}, "run_times": {"this_calculation": ["r²SCAN single point, 3 runs (6 atoms): from 6 s (48 k-points, spin-polarised) to 8 s (240 k-points) on 4 vCPUs, summing to 20 s.", "r²SCAN relaxation (6 atoms, 48 k-points, 7 steps): 11 s on 4 vCPUs (Intel Xeon).", "r²SCAN relaxation (6 atoms, 240 k-points, 2 steps): 4 s on 16 vCPUs (AMD EPYC).", "r²SCANh relaxation (6 atoms, 32 k-points, 6 steps): 16 s on 16 vCPUs (AMD EPYC).", "r²SCAN single point with band energies, 2 runs (6 atoms, 48 k-points): 5 s (bands at 10 k-points) and 8 s (bands at 76 k-points) on 4 vCPUs (Intel Xeon).", "r²SCANh single point with band energies (6 atoms, 48 k-points, bands at 1 k-point): 7 s on 16 vCPUs (AMD EPYC).", "Together these used 10 vCPU-minutes."]}}